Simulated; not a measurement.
{"formula": "Fe3Ge", "space_group": "Fm-3m", "property": "shifts of the vibrations at Γ with pressure", "method": {"name": "harmonic modes at Γ, from force constants by displacements in r²SCAN, in cells with 2% less and more volume, with the shape and atoms relaxed, in the same magnetic order", "program": "The DFT code, with our own scripts for the modes and their slopes", "known_error": "In our only test on a metal, Sb, the slope was nearly twice the measured one, while in 14 insulators without moments, half of 62 measured slopes, all under 10 cm⁻¹ per GPa, were met within 0.4."}, "notes": ["A Grüneisen parameter is −d ln ν/d ln V, and a slope is that times the frequency over the bulk modulus, both at zero pressure and 0 K.", "In our tests on 20 non-magnetic metals in r²SCAN, 1.5 times the k-points along each axis changed the highest line's Grüneisen parameter by 3% or less in 18, and by 10 and 14% in the other two.", "In our tests, two codes' Grüneisen parameters differed by up to 0.15 for lines above 170 cm⁻¹, and mostly by up to 0.4 for those from 90 to 150, and none under 90 was compared.", "The k-points can move a metal's low modes far: in our tests a denser mesh raised one by half in one metal, and made a large imaginary one real in another.", "Wavevectors q are in the reciprocal axes of the conventional cell.", "The remaining notes are on the crystal's structure and ground state.", "A real form can lie above another if it is made at high pressure or temperature. DFT can also misrank two forms, as r²SCAN puts rutile above anatase, and hcp Co above bcc.", "r²SCAN puts the magnetic metals Cr, Fe and Co too low in energy beside many of their compounds, so one that has been made can seem unstable, most of all where that element is among its competing phases.", "r²SCAN can give a metal moments that are too large, or that the real one lacks, and can choose the wrong order."], "caution": "Some of these results are doubtful; see the notes after them.", "structure": {"cell": {"a": 5.753}, "sites": [["Fe", "4a", 0, 0, 0], ["Fe", "8c", 0.25, 0.25, 0.25], ["Ge", "4b", 0.5, 0.5, 0.5]], "relaxed_in": "r²SCAN", "starting_structure": "a calculated one from the Materials Project"}, "values": {"highest_mode_slope_cm-1_per_GPa": 2.7, "highest_mode_gruneisen_parameter": 1.48, "least_gruneisen_parameter_of_modes_from_50_cm-1": 1.48, "modes": [{"frequency_cm-1": 198, "symmetry": "T1u", "allowed_in": "infrared", "gruneisen_parameter": 2.23, "slope_cm-1_per_GPa": 2.9, "kinetic_energy_and_motion": "Ge 51%, Fe 49%; stretches Fe–Ge"}, {"frequency_cm-1": 207, "symmetry": "T2g", "allowed_in": "Raman", "gruneisen_parameter": 2.3, "slope_cm-1_per_GPa": 3.1, "kinetic_energy_and_motion": "Fe 100%"}, {"frequency_cm-1": 282, "symmetry": "T1u", "allowed_in": "infrared", "gruneisen_parameter": 1.48, "slope_cm-1_per_GPa": 2.7, "kinetic_energy_and_motion": "Fe 82%, Ge 18%"}], "bulk_modulus_GPa": 155}, "ground_state": {"method": "r²SCAN", "program": "dft", "energy_above_hull_meV_per_atom": 65, "magnetic_order": "ferromagnetic"}, "notes_on_the_results": {"notes": ["If it's really a metal, free electrons largely hide the infrared lines.", "Its harmonic spectrum, by frozen waves, has a mode of 28i cm⁻¹ at q = (1/2, 1/2, 0), so the crystal may distort at 0 K, and all of this is for the undistorted structure. r²SCAN can invent an imaginary mode in a magnetic metal: in our test it gave a stable ferromagnet (hcp Co) a large one, in two programs.", "The remaining notes are on the crystal's structure and ground state.", "The crystal lies 65 meV per atom above another structure of this formula, one from the Materials Project in space group Pm-3m."]}, "run_times": {"this_property": ["r²SCAN relaxation in a fixed cell, 3 runs (4 atoms, 16×16×16 k-mesh, spin-polarised, 1 step): 6 to 7 s each on 16 vCPUs (AMD EPYC), summing to 19 s.", "r²SCAN finite-difference Γ-point phonons with their ground state, 3 runs (4 atoms, 16×16×16 k-mesh, spin-polarised): 92 s to 1.8 min each on 16 vCPUs (AMD EPYC), summing to 4.9 min.", "Together these used 83 vCPU-minutes."]}}